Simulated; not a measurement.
{"formula": "YNiAl4", "space_group": "Cmcm", "property": "electric field gradients and quadrupole couplings", "method": {"name": "r²SCAN", "program": "our DFT code", "known_error": "In our tests on 74 crystals, 83 quadrupole couplings of various elements lay typically 10% from the measured ones, and within 25% four times in five, though small ones can be far off."}, "notes": ["The gradients are for atoms at rest. Vzz is the tensor's principal value of largest size. A coupling is the size of eQVzz/h, for the isotope's tabulated quadrupole moment Q (Stone, IAEA, INDC(NDS)-0833, 2021). A site's number counts its element's sites in the structure's order.", "The gradient at Ni is less sure than the known error says. In our repeats of gradients over 0.3 × 10²¹ V/m² that passed our other checks, our DFT code's and VASP's sizes differed by over a quarter at 17 of 48 sites of Ni and 12 of 44 of Ir, against 4% of all others."], "caution": "Some of these results are doubtful; see the notes after them.", "structure": {"cell": {"a": 4.041, "b": 15.358, "c": 6.591}, "sites": [["Y", "4c", 0, 0.3827, 0.25], ["Ni", "4c", 0, 0.7267, 0.25], ["Al", "4a", 0, 0, 0], ["Al", "4c", 0, 0.5775, 0.25], ["Al", "8f", 0, 0.1896, 0.0534]], "relaxed_in": "r²SCAN", "starting_structure": "a calculated one from the Materials Project"}, "values": {"sites": {"Y": {"Vzz_1e21_V_per_m2": 5.24, "asymmetry": 0.05}, "Ni": {"Vzz_1e21_V_per_m2": -1.89, "asymmetry": 0.96, "isotope": "61Ni", "quadrupole_coupling_size_MHz": 7.4, "highest_NQR_line_MHz": 4.23}, "Al1": {"Vzz_1e21_V_per_m2": 1.55, "asymmetry": 0.9, "Vzz_axis": "at 47° to its shortest bond (to Al)", "isotope": "27Al", "quadrupole_coupling_size_MHz": 5.5, "highest_NQR_line_MHz": 1.48}, "Al2": {"Vzz_1e21_V_per_m2": -3.59, "asymmetry": 0.07, "Vzz_axis": "along b (towards a neighbouring Ni)", "isotope": "27Al", "quadrupole_coupling_size_MHz": 12.7, "highest_NQR_line_MHz": 3.82}, "Al3": {"Vzz_1e21_V_per_m2": 2.14, "asymmetry": 0.73, "Vzz_axis": "along b", "isotope": "27Al", "quadrupole_coupling_size_MHz": 7.59, "highest_NQR_line_MHz": 2.1}}}, "ground_state": {"method": "r²SCAN", "program": "our DFT code", "energy_above_hull_meV_per_atom": 0, "magnetic_order": "none"}, "notes_on_the_results": {"notes": ["By Löwdin's projections, Al1's p orbital along the axis of Vzz holds 0.65 electrons, and the two across it 0.76 each on average; Al2's p orbital along the axis of Vzz holds 0.85 electrons, and the two across it 0.67 each on average; Al3's p orbital along the axis of Vzz holds 0.71 electrons, and the two across it 0.81 each on average. These counts move charge from anions to cations, so they compare only between sites with like neighbours, and to about 0.03 electron. So small an imbalance says little about the gradient.", "At Y and Ni, a coarser mesh of k-points may change the gradient by up to a quarter, or by 0.04 × 10²¹ V/m² where it is small.", "Where the asymmetry is near 1, Vzz's sign and axis say little."]}, "run_times": {"this_property": ["Our DFT code, r²SCAN single point with electric field gradients, 2 runs (12 atoms): 4 s (480 k-points) and 10 s (1,080 k-points) on 16 vCPUs (AMD EPYC).", "Our DFT code, r²SCAN single point (12 atoms, 480 k-points): 11 s on 16 vCPUs (Intel Xeon).", "Together these used 6.7 vCPU-minutes."]}}